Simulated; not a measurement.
{"formula": "Mn2Ni9Bi", "space_group": "P4/mmm", "property": "magnetic moments under pressure", "method": {"name": "r²SCAN, from cells of slightly less and more volume with the shape and atoms relaxed, at 0 K", "program": "dft", "known_error": "In our tests of r²SCAN on three strongly magnetic metals, the net moment's fall with pressure was within 12% of the measured one in two of them, but three times too small in YFe₂, and in 29 crystals whose d ln m/d ln V was 1 or more, another meta-GGA found no magnetic order in half, and typically differed by a factor of two in the rest."}, "notes": ["The values leave out spin–orbit coupling.", "The remaining notes are on the crystal's structure and ground state.", "r²SCAN can give a metal moments that are too large, or that the real one lacks, and can choose the wrong order."], "values": {"log_moment_slope_with_log_volume": 0.75, "hydrostatic_bulk_modulus_GPa": 170}, "structure": {"cell": {"a": 3.649, "c": 10.837}, "sites": [["Mn", "2g", 0, 0, 0.3433], ["Ni", "1c", 0.5, 0.5, 0], ["Ni", "2e", 0, 0.5, 0.5], ["Ni", "2h", 0.5, 0.5, 0.3398], ["Ni", "4i", 0, 0.5, 0.1842], ["Bi", "1a", 0, 0, 0]], "relaxed_in": "r²SCAN", "starting_structure": "a guess, made by putting other elements into a known structure and scaling its cell"}, "ground_state": {"method": "r²SCAN", "program": "dft", "energy_above_hull_meV_per_atom": 87, "magnetic_order": "ferromagnetic"}, "notes_on_the_results": {"notes": ["With 2% less and more volume (steps of 0.02 in ln V), and the shape and atoms relaxed, in the same magnetic order, the pressure changes by +3.58 and −3.23 GPa, which is a bulk modulus of 170 GPa. Each 1% of volume changes a by 0.31% and c by 0.38%.", "The integral of the spin density's size, which is 1.19 μB per atom, changes by −1.51% when squeezed and by +1.50% when stretched, so d ln m/d ln V is 0.75. The net moment changes by −0.166 and +0.165 μB per formula unit."]}, "run_times": {"this_property": ["r²SCAN relaxation in a fixed cell, 7 runs (12 atoms, 588 k-points, spin-polarised): from 25 s (1 step) to 52 s (3 steps) on 16 vCPUs (Intel Xeon), summing to 4.6 min."]}}